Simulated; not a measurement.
{"formula": "YIrGa3", "space_group": "Pm-3m", "property": "Mössbauer parameters", "of": {"nucleus": "193Ir"}, "method": {"name": "r²SCAN", "program": "dft", "known_error": "These runs use's own PAW data, which differ from the ground state's."}, "notes": ["Spin–orbit coupling is left out, which can move the gradients at and beside Ir. In our tests it moved some heavy elements' by next to nothing, and Bi's in Bi₂Se₃ by over half."], "structure": {"cell": {"a": 6.387}, "sites": [["Y", "3c", 0, 0.5, 0.5], ["Ir", "3d", 0.5, 0, 0], ["Ga", "1b", 0.5, 0.5, 0.5], ["Ga", "8g", 0.2105, 0.2105, 0.2105]], "relaxed_in": "r²SCAN", "starting_structure": "a calculated one from the Alexandria database"}, "values": {"sites": {"Ir": {"isomer_shift_mm_per_s": -0.38, "quadrupole_splitting_mm_per_s": 1.81, "Vzz_1e21_V_per_m2": 11.7, "asymmetry": 0, "Vzz_axis": "along ⟨100⟩"}}}, "ground_state": {"method": "r²SCAN", "program": "dft", "energy_above_hull_meV_per_atom": 42, "magnetic_order": "none"}, "notes_on_the_results": {"notes": ["The parameters are for atoms at rest. Velocities are for the γ ray of 73 keV. The splitting has the sign of eQVzz, for the ground level's tabulated quadrupole moment Q of +751 mb (Stone, IAEA, INDC(NDS)-0833, 2021).", "By Löwdin's projections in the DFT code, Ir's d orbitals hold 8.06 electrons, and dxy + dx²−y² − (dxz + dyz)/2 − dz² is +0.16, with z along the axis of Vzz. These counts move charge from anions to cations, so they compare only between sites with like neighbours, and to about 0.03 electron. A positive imbalance makes Vzz more positive, but uneven p orbitals, which aren't counted, often outweigh it.", "The isomer shift is against Ir metal, from the density at the nucleus by a straight line that is fitted to the measured shifts of 7 sites. So few sites make the known error itself unsure, and five of them are complex ions, which we calculated in salts of our own choice."]}, "run_times": {"this_property": ["r²SCAN single point with electric field gradients (15 atoms, 686 k-points): 48 s on 4 vCPUs (Intel Xeon).", "r²SCAN single point with electric field gradients on a coarser k-mesh as a check (15 atoms, 500 k-points): 25 s on 4 vCPUs (Intel Xeon).", "r²SCAN single point (15 atoms, 500 k-points): 24 s on 4 vCPUs (AMD EPYC).", "Together these used 6.5 vCPU-minutes."]}}